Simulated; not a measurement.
{"guest": "Br", "face": "Mo(321)", "about": "Br in place of Mo, from the face inwards. That bears on whether it gathers at the face of a growing film of Mo, or is buried in it. The face was cut from the crystal with a = 3.15 Å. It has narrow (110) terraces, between close-packed steps.", "method": "Plane-wave PAW DFT in VASP 6.6.1, with its usual datasets at 450 eV. rev-vdW-DF2 made the structures, from the proposals of the learned potential PET-MAD. RPBE, BEEF-vdW and r²SCAN+rVV10 are single points on those, with all lengths scaled to each one's own lattice. The face is an ideal one, in a small cell with no other defect, and energies are electronic unless they say otherwise. The slab is Mo39, 9.9 Å thick with its lowest 12 atoms held, in a cell of 0.56 nm² by 23.6 Å. Its k-mesh is 3×3 for structures and 4×5 shifted for energies, which are extrapolated from a Gaussian smearing of 0.2 eV, and have a dipole correction. The slab's runs have no spin, and each state was tested for a magnet from one start in rev-vdW-DF2. Against rev-vdW-DF2's, lengths are +0.9% in RPBE, +0.6% in BEEF-vdW, +0.0% in r²SCAN+rVV10. The guest is counted from HBr less ½ H2, in the gas, and the atom that it replaces from solid Mo.", "search": "One Mo atom was replaced in each of 4 of its planes. At each site, PET-MAD relaxed 32 starts up to 1.5 Å off the site, and DFT the lowest one or two that stayed within 2.4 Å of it and left the other atoms on theirs. Any structure in which whole planes of the film had slid was set aside, even if lower, since these values are for the unfaulted film. The guest may be lower between the atoms, on top of the face, or where a neighbour has filled the site, none of which is sought here, and nor is any barrier.", "known_errors": ["Our check against measurements, mostly quoted ones, had only lone atoms in pure metals, with no halogen and only two on a lattice site. It added the interstitials' zero-point energies. For the deepest H's energy against the enthalpy of solution in the bulk, in 14 cases (H), rev-vdW-DF2 was off by a mean 0.11 eV (24% of their mean size), and by 21% in the changes between them, which met our mark. The first figure is 42% in RPBE, 52% in BEEF-vdW and 23% in r²SCAN+rVV10. For the face's state against the deepest, beside the enthalpy of segregation, in 15 cases (C, S, Si and H), rev-vdW-DF2 was off by a mean 0.29 eV (23% of their mean size), and by 56% in the changes between them, which missed our mark. The first figure is 25% in RPBE, 25% in BEEF-vdW and 30% in r²SCAN+rVV10. Those on a lattice site were off by 0.70 eV (50%) and 0.75 eV (79%), against measurements that we had marked beforehand as weak.", "In random samples, the differences between a case's states and tops moved by a mean 0.01 eV (1% of their mean size) and at most 0.10 eV, in 174 cases, with two more k-points each way in rev-vdW-DF2. Lone atoms' formation energies then moved by a mean 0.01 eV (1% of their mean size) and at most 0.14 eV, in 171 cases. The Bader charges' grid wasn't tested.", "Our DFT code, a second code with its own datasets, differed on the energies between states and tops by a mean 0.02 eV (1% of their mean size) and at most 0.14 eV, in 122 cases, and in r²SCAN+rVV10 by a mean 0.02 eV (1% of their mean size) and at most 0.15 eV, in 122 cases. It didn't repeat the formation energies.", "On lattice sites, a larger slab moved those differences in rev-vdW-DF2 by a mean 0.11 eV (13% of their mean size) and at most 0.53 eV, in 18 cases, and the formation energies by a mean 0.09 eV (5% of their mean size) and at most 0.59 eV, in 20 cases.", "Between the atoms, a larger slab moved those differences in rev-vdW-DF2 by a mean 0.08 eV (4% of their mean size) and at most 0.37 eV, in 9 cases, and the formation energies by a mean 0.05 eV (4% of their mean size) and at most 0.20 eV, in 9 cases.", "With three times the starts, on the same potential, 1 of 119 states and 1 of 15 tops were new or over 0.05 eV lower."], "sites": [{"site_under_the_outermost_atoms_Å": 0.0, "the_guest_lies": "beside or over the vacancy, rather than in it", "formation_energy_eV": {"rev-vdW-DF2": -2.26, "RPBE": -1.78, "BEEF-vdW": -2.12, "r²SCAN+rVV10": -2.43, "range": "0.65 eV, 30% of their mean size", "signs": "agree"}, "energy_over_that_at_4.0_Å_eV": {"rev-vdW-DF2": -5.73, "RPBE": -6.02, "BEEF-vdW": -6.01, "r²SCAN+rVV10": -6.44, "range": "0.71 eV, 12% of their mean size", "signs": "agree"}, "in_rev-vdW-DF2": {"move_off_the_site_Å": 2.02, "height_over_the_clean_face's_outermost_atoms_Å": 1.35, "nearest_neighbours_Å": {"Mo": [2.64, 2.81, 2.84]}, "bader_charge_e": -0.56, "largest_move_of_a_film_atom_Å": 0.17, "it_and_its_neighbours_Å": "Br 0.00 0.00 1.35; Mo -1.16 -1.10 -0.74; Mo -2.06 1.35 0.00; Mo 1.59 -1.07 -0.75"}}, {"site_under_the_outermost_atoms_Å": 0.7, "the_guest_lies": "beside or over the vacancy, rather than in it", "formation_energy_eV": {"rev-vdW-DF2": -1.09, "RPBE": -0.62, "BEEF-vdW": -0.94, "r²SCAN+rVV10": -1.12, "range": "0.50 eV, 53% of their mean size", "signs": "agree"}, "energy_over_that_at_4.0_Å_eV": {"rev-vdW-DF2": -4.56, "RPBE": -4.86, "BEEF-vdW": -4.83, "r²SCAN+rVV10": -5.13, "range": "0.57 eV, 12% of their mean size", "signs": "agree"}, "in_rev-vdW-DF2": {"move_off_the_site_Å": 2.07, "height_over_the_clean_face's_outermost_atoms_Å": 1.15, "nearest_neighbours_Å": {"Mo": [2.65, 2.81, 2.82]}, "bader_charge_e": -0.55, "largest_move_of_a_film_atom_Å": 0.1, "it_and_its_neighbours_Å": "Br 0.00 0.00 1.15; Mo 1.20 2.02 -0.08; Mo -1.63 1.94 -0.06; Mo 2.04 -0.45 -0.74"}}, {"site_under_the_outermost_atoms_Å": 2.3, "the_guest_lies": "in the site", "formation_energy_eV": {"rev-vdW-DF2": 3.65, "RPBE": 4.43, "BEEF-vdW": 4.07, "r²SCAN+rVV10": 4.21, "range": "0.78 eV, 19% of their mean size", "signs": "agree"}, "energy_over_that_at_4.0_Å_eV": {"rev-vdW-DF2": 0.18, "RPBE": 0.2, "BEEF-vdW": 0.18, "r²SCAN+rVV10": 0.2, "range": "0.02 eV, 11% of their mean size", "signs": "agree"}, "in_rev-vdW-DF2": {"move_off_the_site_Å": 0.12, "height_over_the_clean_face's_outermost_atoms_Å": -2.34, "nearest_neighbours_Å": {"Mo": [2.57, 2.64, 2.68, 2.74, 2.75, 2.78, 2.81, 2.84, 3.1]}, "bader_charge_e": -0.59, "largest_move_of_a_film_atom_Å": 0.19, "it_and_its_neighbours_Å": "Br 0.00 0.00 -2.34; Mo 0.97 0.41 0.01; Mo 0.83 1.88 -4.01; Mo 2.68 -0.09 -2.33; Mo -1.07 2.36 -1.46; Mo 0.83 -2.49 -3.15; Mo -1.02 -0.57 -4.87; Mo -1.11 -2.05 -0.78; Mo -2.84 -0.07 -2.33; Mo 1.76 2.36 -1.37"}}, {"site_under_the_outermost_atoms_Å": 4.0, "the_guest_lies": "in the site", "formation_energy_eV": {"rev-vdW-DF2": 3.47, "RPBE": 4.24, "BEEF-vdW": 3.89, "r²SCAN+rVV10": 4.01, "range": "0.77 eV, 20% of their mean size", "signs": "agree"}, "in_rev-vdW-DF2": {"move_off_the_site_Å": 0.09, "height_over_the_clean_face's_outermost_atoms_Å": -3.97, "nearest_neighbours_Å": {"Mo": [2.67, 2.67, 2.7, 2.72, 2.74, 2.81, 2.83, 2.88, 3.11, 3.19, 3.21, 3.25]}, "bader_charge_e": -0.62, "largest_move_of_a_film_atom_Å": 0.09, "it_and_its_neighbours_Å": "Br 0.00 0.00 -3.97; Mo 0.81 0.44 -1.47; Mo 0.81 1.88 -5.69; Mo 2.70 -0.04 -3.99; Mo -0.98 2.39 -3.12; Mo 0.82 -2.47 -4.85; Mo -1.00 -2.01 -2.29; Mo -2.83 -0.04 -3.99; Mo -1.04 -0.55 -6.60; Mo 1.77 2.41 -3.12; Mo 1.77 -2.03 -2.27; Mo 1.73 -0.55 -6.62; Mo -1.96 1.91 -5.71"}}], "run_times": ["rev-vdW-DF2 single points on a crystal at several volumes in VASP (1 atoms): 353 s on 16 vCPUs (AMD EPYC).", "RPBE single points on a crystal at several volumes in VASP (1 atoms): 25 s on 16 vCPUs (AMD EPYC).", "BEEF-vdW single points on a crystal at several volumes in VASP (1 atoms): 420 s on 16 vCPUs (AMD EPYC).", "r²SCAN+rVV10 single points on a crystal at several volumes in VASP (1 atoms): 94 s on 16 vCPUs (AMD EPYC).", "a search with the learned potential PET-MAD, 5 runs (39 atoms): 31 to 57 s each on 16 vCPUs (AMD EPYC, Intel Xeon).", "rev-vdW-DF2 relaxation of a slab in VASP, with the learned potential PET-MAD choosing the steps, 10 runs (39 atoms): 499 to 1,376 s each on 16 vCPUs (AMD EPYC, Intel Xeon).", "rev-vdW-DF2 single point on a slab in VASP, with Bader's charges by critic2, 6 runs (39 atoms): 352 to 679 s each on 16 vCPUs (AMD EPYC, Intel Xeon).", "RPBE, BEEF-vdW and r²SCAN+rVV10 single points on a slab in VASP, 5 runs (39 atoms): 1,542 to 3,730 s each on 16 vCPUs (AMD EPYC).", "rev-vdW-DF2 test for spin in VASP, 5 runs (39 atoms): 1,002 to 3,137 s each on 16 vCPUs (AMD EPYC).", "rev-vdW-DF2 relaxation of a molecule, and its single points in four functionals, in VASP, 2 runs (2 atoms): 132 to 145 s each on 16 vCPUs (AMD EPYC)."]}